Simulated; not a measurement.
{"formula": "La3Ir7Ge2", "space_group": "R-3m", "property": "optical response and colour of a metal", "method": {"name": "r²SCAN", "program": "dft", "known_error": "In our tests on 21 metals, its reflectance near 633 nm missed the measured one by 4 percentage points in the median, but by 19 to 28 in copper, TiN and AuAl₂, and in an earlier test by 38 in VN."}, "notes": ["The spectrum is that of independent particles, without local fields or spin–orbit coupling. The free electrons' damping isn't calculated, but taken as 0.1 eV. The transitions between bands are smeared by 0.1 eV, and their lifetimes, which would smooth peaks and dips, are left out.", "A reflectance is a flat surface's at normal incidence, and the colour is that of its mirror reflection in daylight. They and ε are means over polarisations. The film is free-standing and has that mean ε, and the sunlight is AM1.5G. The sphere is far smaller than the wavelength, and a value for a range is a mean over photon energy.", "r²SCAN misplaces the f levels of La, so the transitions from or to them are unreliable.", "The lowest plasmon is taken as the first energy at which ε₁ rises through zero with an ε₂ under 2, or under 5 if that zero is sharp. The strongest peak of energy loss can lie far higher. Over 8 eV ε₁ often grazes zero, so the plasmon can be many eV wide, and another zero could have counted. Its energy hasn't been tested against measurement."], "values": {"unscreened_plasma_energy_of_free_electrons_eV": 2.51, "least_unscreened_plasma_energy_over_polarisations_eV": 2.36, "polarisation_of_plasmon_and_onset": "along c", "lowest_plasmon_eV": 12.51, "interband_onset_eV": null, "reflectance_percent": {"450 nm": 55, "550 nm": 63, "633 nm": 65, "650 nm": 65}, "permittivity_at_633_nm": {"ε1": -3.5, "ε2": 32}, "interband_ε2": {"0.5 eV": 57, "0.75 eV": 67, "1 eV": 50, "1.25 eV": 47, "1.5 eV": 42, "2 eV": 31, "3 eV": 15, "5 eV": 8.9}, "plasmonic_quality_−ε1/ε2_at_633_nm": 0.11, "colour_CIELAB": {"L*": 83, "a*": 0, "b*": 7, "C*": 7}, "sunlight_absorbed_by_an_opaque_piece_percent": 38, "daylight_through_a_10_nm_film_percent": 17, "width_of_hyperbolic_range_eV": 0.0, "absorption_of_a_small_sphere_in_water_um2_per_um3": {"400 to 700 nm": 13, "700 to 1350 nm": 2.8}, "mean_interband_ε2_from_800_to_2500_nm": 53}, "structure": {"cell": {"a": 5.587, "c": 24.504}, "sites": [["La", "3a", 0, 0, 0], ["La", "6c", 0, 0, 0.1414], ["Ir", "3b", 0, 0, 0.5], ["Ir", "18h", 0.167, 0.833, 0.255], ["Ge", "6c", 0, 0, 0.3341]], "relaxed_in": "r²SCAN", "starting_structure": "a calculated one from the Alexandria database"}, "ground_state": {"method": "r²SCAN", "program": "dft", "energy_above_hull_meV_per_atom": 44, "magnetic_order": "none"}, "notes_on_the_results": {"notes": ["The free electrons' plasma energy is 2.51 eV (2.4 across c and 2.8 along c). The plasmon is given for light polarised along c, where the crystal conducts best. That polarisation's ε₁ first rises through zero at 0.26 eV, but with an ε₂ of 120 that is too damped to count as a plasmon. The lowest zero that is sharp, or has little loss, is the plasmon at 12.51 eV.", "For light polarised along c, the ε₂ of the transitions between bands is already over 1 at 0.3 eV, the lowest energy that is looked at, so no onset is given. A clear window, in which it stays under 1 just above the plasmon, is looked for only where the plasmon lies under 5 eV.", "At 633 nm, by axis, ε is 3.6 + 37i across c and −18 + 23i along c. Depending on the polarisation, it reflects 62% across c and 73% along c, a contrast of 11 points.", "The absorption of a small sphere of it in water has no strong, clear peak between 0.5 and 5 eV, but rises to 57 μm² per μm³ by 5 eV. The sphere's plasmon needs ε₁ near −3.5 and a small ε₂.", "From 0.88 eV to 2.07 eV, ε₁ is negative for one polarisation and positive for another, and that is the widest of several such stretches. But to count as hyperbolic it has to be larger in size than ε₂ in both, and no such range is 0.05 eV wide. Within that stretch it comes nearest at 1.48 eV, where ε is 16 + 32i across c and −33 + 65i along c."]}, "run_times": {"this_property": ["r²SCAN single point with independent-particle optics (12 atoms, 320 k-points, 227 bands, k·p interpolation between the k-points): 99 s on 4 vCPUs (AMD EPYC)."]}}